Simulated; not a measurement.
{"material": "amorphous Nb₀.₇Hf₀.₃O₂.₀₁N₀.₂₂ on GaN", "family": "amorphous insulators on GaN and silicon carbide", "design": {"channel": "GaN", "host": "Nb", "guest": "Hf", "share": 0.3, "nitrogen": 0.1}, "what": "one cell of amorphous Nb₀.₇Hf₀.₃O₂.₀₁N₀.₂₂", "formula": "Hf9Nb21N7O60", "method": "Quenched from the melt with the learned potential PET-MAD, which also gave the vibrations, and relaxed with its cell in r²SCAN (our DFT code). The gap with vibrations is from one snapshot, so its difference from the gap at rest is noisy. A gap is at Γ. It passes over one filled level for every 20 anions, and up to as many empty ones that are spread over fewer than ten atoms. The optical permittivity is from r²SCAN in VASP.", "check_against_measurements": {"summary": "Barriers for holes were compared with 18 photoemission values from three groups, mostly of simple oxides on GaN. A change of insulator within one group's values was 0.63 eV off, against 1.03 eV for predicting no change, but among the metal oxides alone it was hardly better than predicting no change. Barriers for electrons failed the same check (1.6 eV off, no better than no change), and oxynitrides, the interface's own dipole and the other properties are unchecked.", "properties": {"barrier for holes": {"bar": "missed, with an error in a change of 0.63 eV, where 0.5 was allowed and predicting no change gives 1.03", "least_change_taken_as_resolved": "0.65 eV"}}, "failed": {"barrier for electrons": "an error in a change of 1.63 eV, against a bar of 0.50 and 1.60 for predicting no change"}}, "known_limit": "Against 12 measured cases on GaN and SiC, ten of this method's conduction edges were within about 0.8 eV, as often high as low. MgO's was about 3 eV too low, and that of an oxide of Al and Ti 1.5 eV too high. So a change in the barrier for electrons between insulators was no better than predicting none.", "caveats": ["By our own rule, a cell is partly crystallised if its cations' strongest Bragg peak is over half a perfect crystal's. Glassy ones have 0.15 to 0.4 of it, and some lie between.", "The hybrid's gaps of these glasses can miss those of real films by about 2 eV either way. Silica's is 9.9 eV against a measured 8.9 (Afanas'ev and Stesmans, 2000), and MgO's barriers on GaN are 2.3 eV for holes and 0.1 for electrons, against a measured 1.2 and 2.8 (Supardan and colleagues, 2019)."], "quench_ps": 13.8, "partly_crystallised": false, "gap_ev": {"r2scan": 3.094, "hse06": 4.017, "dielectric_dependent_pbe0": 4.595, "dielectric_dependent_pbe0_with_vibrations": 4.208}, "cations": {"Hf": {"anions_around": 6.333, "median_bond_angstrom": 2.113}, "Nb": {"anions_around": 5.095, "median_bond_angstrom": 1.939}}, "largest_force_left_ev_angstrom": 0.043, "structure_from_learned_potential": {"lattice_angstrom": [[11.304, 0.0, 0.0], [0.0, 11.304, 0.0], [0.0, 0.0, 11.304]], "sites_fractional": [["Hf", 0.0026, 0.4453, 0.22], ["O", 0.7145, 0.729, 0.2859], ["N", 0.9075, 0.2927, 0.1393], ["O", 0.6662, 0.5951, 0.078], ["Nb", 0.4411, 0.3301, 0.5096], ["Nb", 0.943, 0.8416, 0.9433], ["Nb", 0.4469, 0.9495, 0.1723], ["Nb", 0.2439, 0.6941, 0.749], ["O", 0.5592, 0.4733, 0.8501], ["O", 0.7031, 0.2672, 0.7499], ["O", 0.9146, 0.0332, 0.2518], ["Nb", 0.7032, 0.9431, 0.0017], ["O", 0.0318, 0.6207, 0.5031], ["O", 0.205, 0.942, 0.472], ["O", 0.0691, 0.8035, 0.3076], ["Nb", 0.8724, 0.3266, 0.7579], ["Nb", 0.5588, 0.5979, 0.9489], ["O", 0.8336, 0.4088, 0.9169], ["Hf", 0.0778, 0.8017, 0.496], ["O", 0.9485, 0.3757, 0.3837], ["O", 0.4783, 0.2031, 0.8754], ["O", 0.3825, 0.2538, 0.117], ["O", 0.5124, 0.7767, 0.3846], ["O", 0.5967, 0.9176, 0.8851], ["O", 0.8927, 0.2013, 0.883], ["Hf", 0.9934, 0.5316, 0.9232], ["O", 0.7137, 0.4484, 0.4307], ["O", 0.1362, 0.7852, 0.6687], ["Nb", 0.2328, 0.0755, 0.3752], ["Hf", 0.0317, 0.1502, 0.1932], ["Hf", 0.0159, 0.2674, 0.5188], ["O", 0.1379, 0.2929, 0.2167], ["O", 0.3135, 0.2249, 0.3992], ["O", 0.7032, 0.9389, 0.3867], ["Hf", 0.292, 0.3683, 0.2703], ["Hf", 0.5448, 0.8508, 0.7167], ["O", 0.3294, 0.8301, 0.2188], ["Nb", 0.7315, 0.2881, 0.4539], ["O", 0.7649, 0.5329, 0.6585], ["N", 0.5712, 0.6941, 0.599], ["Nb", 0.7938, 0.666, 0.1678], ["O", 0.5356, 0.0936, 0.2052], ["O", 0.1565, 0.4961, 0.306], ["O", 0.1861, 0.6816, 0.1327], ["O", 0.4206, 0.8871, 0.5832], ["O", 0.5087, 0.4498, 0.6032], ["Nb", 0.6689, 0.7883, 0.4723], ["O", 0.7301, 0.1044, 0.0375], ["O", 0.0766, 0.8632, 0.0452], ["N", 0.8246, 0.8129, 0.0665], ["O", 0.2158, 0.1754, 0.8821], ["O", 0.7043, 0.2361, 0.2965], ["Nb", 0.373, 0.8401, 0.4394], ["O", 0.04, 0.1081, 0.0244], ["Nb", 0.0542, 0.1212, 0.86], ["Nb", 0.6096, 0.563, 0.685], ["O", 0.8632, 0.3551, 0.5837], ["N", 0.1813, 0.0289, 0.2225], ["O", 0.3941, 0.2467, 0.6437], ["O", 0.613, 0.6945, 0.827], ["N", 0.9416, 0.9124, 0.4973], ["O", 0.3807, 0.775, 0.7789], ["O", 0.6822, 0.8843, 0.608], ["O", 0.8861, 0.5726, 0.2954], ["O", 0.4864, 0.3404, 0.3135], ["Nb", 0.1608, 0.8534, 0.1885], ["O", 0.9916, 0.4422, 0.7702], ["Nb", 0.2513, 0.5687, 0.0467], ["Hf", 0.8679, 0.5328, 0.4794], ["O", 0.5825, 0.8762, 0.1181], ["Nb", 0.5509, 0.1985, 0.7136], ["N", 0.3753, 0.0087, 0.0337], ["Nb", 0.7995, 0.2701, 0.0224], ["O", 0.2544, 0.7172, 0.4525], ["O", 0.5498, 0.0443, 0.7036], ["O", 0.645, 0.3284, 0.0751], ["Nb", 0.5655, 0.2525, 0.2019], ["O", 0.2733, 0.5724, 0.6489], ["O", 0.9446, 0.6952, 0.872], ["Nb", 0.3562, 0.1627, 0.9787], ["O", 0.004, 0.2114, 0.7022], ["O", 0.8292, 0.9453, 0.8825], ["N", 0.5908, 0.2391, 0.5292], ["O", 0.3475, 0.4805, 0.1452], ["O", 0.4013, 0.6331, 0.9791], ["O", 0.3934, 0.9932, 0.3504], ["Hf", 0.1954, 0.5376, 0.4843], ["O", 0.7991, 0.6932, 0.4905], ["O", 0.8492, 0.1607, 0.4836], ["Nb", 0.8526, 0.0068, 0.4051], ["O", 0.1375, 0.3825, 0.544], ["O", 0.9226, 0.5592, 0.0863], ["O", 0.1713, 0.6147, 0.8853], ["O", 0.0775, 0.1476, 0.402], ["O", 0.3444, 0.4531, 0.4276], ["O", 0.0508, 0.9668, 0.8305], ["O", 0.1175, 0.46, 0.039]]}, "structure_after_r2scan": {"lattice_angstrom": [[11.135, -0.302, -0.348], [-0.302, 11.362, 0.371], [-0.348, 0.371, 11.478]], "sites_fractional": [["Hf", 0.9959, 0.4473, 0.2163], ["O", 0.7298, 0.7296, 0.2926], ["N", 0.9031, 0.2969, 0.1295], ["O", 0.6518, 0.5988, 0.0918], ["Nb", 0.4438, 0.3148, 0.5067], ["Nb", 0.9349, 0.8561, 0.938], ["Nb", 0.4513, 0.9615, 0.1848], ["Nb", 0.2471, 0.6882, 0.7504], ["O", 0.5397, 0.465, 0.8548], ["O", 0.7019, 0.262, 0.7522], ["O", 0.9036, 0.0453, 0.2532], ["Nb", 0.6976, 0.9457, 0.0043], ["O", 0.0431, 0.6117, 0.4995], ["O", 0.2134, 0.9321, 0.4746], ["O", 0.0697, 0.7951, 0.3014], ["Nb", 0.8696, 0.3539, 0.749], ["Nb", 0.5546, 0.5875, 0.9505], ["O", 0.8228, 0.4266, 0.9094], ["Hf", 0.0823, 0.7939, 0.4907], ["O", 0.9417, 0.3643, 0.3765], ["O", 0.4816, 0.1665, 0.8549], ["O", 0.4032, 0.2609, 0.0714], ["O", 0.5199, 0.7747, 0.3952], ["O", 0.5881, 0.8942, 0.8944], ["O", 0.8973, 0.2306, 0.8812], ["Hf", 0.9734, 0.5466, 0.9273], ["O", 0.7118, 0.4455, 0.421], ["O", 0.1399, 0.7791, 0.6638], ["Nb", 0.2304, 0.074, 0.3815], ["Hf", 0.024, 0.1547, 0.1801], ["Hf", 0.0155, 0.2608, 0.5217], ["O", 0.1312, 0.2961, 0.2238], ["O", 0.3165, 0.2289, 0.3962], ["O", 0.6991, 0.9344, 0.3945], ["Hf", 0.2829, 0.3841, 0.282], ["Hf", 0.5624, 0.8367, 0.7192], ["O", 0.3302, 0.8395, 0.2416], ["Nb", 0.7335, 0.286, 0.44], ["O", 0.7639, 0.4967, 0.6927], ["N", 0.5772, 0.6776, 0.6078], ["Nb", 0.7907, 0.673, 0.171], ["O", 0.529, 0.1113, 0.208], ["O", 0.1546, 0.5016, 0.31], ["O", 0.2029, 0.6995, 0.1247], ["O", 0.4417, 0.883, 0.5831], ["O", 0.5137, 0.4259, 0.6148], ["Nb", 0.6835, 0.7768, 0.4866], ["O", 0.7216, 0.1135, 0.0238], ["O", 0.0703, 0.8718, 0.0468], ["N", 0.8182, 0.8196, 0.0648], ["O", 0.2105, 0.1817, 0.8733], ["O", 0.6995, 0.2465, 0.2876], ["Nb", 0.385, 0.8422, 0.4402], ["O", 0.0323, 0.1144, 0.0195], ["Nb", 0.0425, 0.1339, 0.8545], ["Nb", 0.6074, 0.5409, 0.6983], ["O", 0.8717, 0.3634, 0.5744], ["N", 0.1702, 0.0326, 0.2318], ["O", 0.3963, 0.2159, 0.6306], ["O", 0.6255, 0.6805, 0.8332], ["N", 0.9398, 0.8952, 0.483], ["O", 0.3907, 0.7696, 0.7734], ["O", 0.7091, 0.8624, 0.6189], ["O", 0.8935, 0.5725, 0.2913], ["O", 0.4793, 0.3511, 0.2946], ["Nb", 0.1621, 0.8606, 0.1905], ["O", 0.9994, 0.4558, 0.7812], ["Nb", 0.2455, 0.5813, 0.0461], ["Hf", 0.8764, 0.5275, 0.4625], ["O", 0.5861, 0.8986, 0.1318], ["Nb", 0.5626, 0.1767, 0.7047], ["N", 0.3614, 0.0091, 0.0473], ["Nb", 0.7905, 0.2781, 0.0101], ["O", 0.2631, 0.7156, 0.458], ["O", 0.5887, 0.0256, 0.7026], ["O", 0.6467, 0.3453, 0.0663], ["Nb", 0.5531, 0.273, 0.1861], ["O", 0.272, 0.5662, 0.6609], ["O", 0.9301, 0.712, 0.8719], ["Nb", 0.3601, 0.1548, 0.9584], ["O", 0.9983, 0.2206, 0.7022], ["O", 0.8188, 0.9634, 0.8845], ["N", 0.5937, 0.2325, 0.5217], ["O", 0.336, 0.4773, 0.1417], ["O", 0.3976, 0.6268, 0.9666], ["O", 0.3968, 0.0029, 0.3594], ["Hf", 0.2089, 0.5359, 0.4911], ["O", 0.8007, 0.6658, 0.5094], ["O", 0.8461, 0.1552, 0.4871], ["Nb", 0.8514, 0.0074, 0.4056], ["O", 0.1461, 0.3758, 0.5421], ["O", 0.9078, 0.5681, 0.0863], ["O", 0.1624, 0.6248, 0.8869], ["O", 0.0852, 0.1381, 0.4289], ["O", 0.3533, 0.4546, 0.4345], ["O", 0.0367, 0.9785, 0.8296], ["O", 0.1001, 0.4775, 0.0502]]}, "run_times": ["r²SCAN and HSE06 on the channel's crystal in our DFT code (4 atoms): 11 s on 16 vCPUs (Intel Xeon).", "melt, quench and vibrations of the glass with PET-MAD, 6 runs (97 atoms): 1,223 to 1,701 s each on 4 vCPUs (AMD EPYC).", "r²SCAN relaxation of the glass in our DFT code, 6 runs (97 atoms): 277 to 909 s each on 16 vCPUs (Intel Xeon).", "levels of the glass in our DFT code, once with HSE06 and twice with dielectric-dependent PBE0, 6 runs (97 atoms): 410 to 1,026 s each on 16 vCPUs (AMD EPYC, Intel Xeon).", "melt and quench of the insulator on the channel with PET-MAD, 10 runs (283 atoms): 596 to 1,910 s each on 16 vCPUs (AMD EPYC, Intel Xeon).", "r²SCAN relaxation of the stack in our DFT code, 10 runs (373 atoms): 448 to 1,454 s each on 16 vCPUs (Intel Xeon)."]}